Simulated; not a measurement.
{"formula": "MgSe2O5", "space_group": "Pbcn", "property": "lattice thermal conductivity", "of": {"temperature_K": 300}, "method": {"name": "the phonons' Boltzmann equation with three-phonon, four-phonon and isotope scattering, and wave-like tunnelling between branches, on forces from r²SCAN", "program": "The DFT code, phono3py 4.13 and FourPhonon 1.3, with our own scripts for the force constants", "known_error": "In our test of r²SCAN near 300 K on 44 crystals that are bonded in three dimensions, it lay typically 13% above single crystals' measured values and 50% above polycrystals', and one in ten was off by a factor of 2."}, "notes": ["The crystal is taken as perfectly ordered, and any mixing of its elements on one kind of site, as in a solid solution, would usually lower the conductivity, and greatly if their masses differ widely.", "The conductivity is a mean over directions, for the perfect lattice as it is at 0 K, whether or not that survives to this temperature.", "The force constants were fitted to the forces in 46 randomly displaced supercells, with Born charges found by perturbation theory with r²SCAN.", "The strongest bonds set the cubic forces' share, which says little of a loosely held atom.", "The carriers' medians are weighted by the heat that each mode carries, and that of the free path needn't be the product of the other two. These medians follow whichever modes still carry the heat, so more scattering can raise them.", "Branches are counted from the lowest at each wavevector.", "The phonons' mesh has 147 wavevectors, and a listed mode's share of the heat is that of all its equivalent wavevectors together. The modes nearest Γ also stand for the longer waves that the mesh misses, so their shares, and those of the lowest frequencies, depend on the mesh.", "Tunnelling between branches is in the conductivity, and is left out of the shares of the heat and of the medians.", "The grains' walls are taken to scatter every phonon. The values by axis within one grain have the bulk crystal's tunnelling.", "An element's sites are numbered in the order in which the structure lists them.", "Wavevectors q are in the reciprocal axes of the conventional cell.", "The remaining notes are on the crystal's structure and ground state.", "The gap in r²SCAN is typically 20 to 30% too narrow, by our tests."], "values": {"conductivity_W_per_m_K": 3.1, "conductivity_by_axis_W_per_m_K": {"a": 3.8, "b": 2.3, "c": 3.1}, "isotopically_pure_conductivity_W_per_m_K": 3.1, "conductivity_in_100_nm_grains_W_per_m_K": 2.3, "conductivity_by_axis_within_one_100_nm_grain_W_per_m_K": {"a": 2.8, "b": 1.8, "c": 2.3}, "frequency_below_which_heat_is_carried_in_100_nm_grains_cm-1": {"50%": 63, "90%": 237}, "percent_of_heat_by_the_lowest_three_branches_in_100_nm_grains": 54, "lattice_thermal_diffusivity_mm2_per_s": 1.3, "isochoric_heat_capacity_MJ_per_m3_K": 2.34, "heat_carriers": {"median_free_path_nm": 28, "median_speed_km_per_s": 2.5, "median_lifetime_ps": 10, "percent_of_heat_capacity_that_carries_half_the_heat": 0.73}, "frequency_below_which_heat_is_carried_cm-1": {"50%": 52, "90%": 194}, "percent_of_heat_by_frequency_cm-1": {"0 to 50": 48, "50 to 100": 33, "100 to 150": 7, "150 to 200": 3, "200 to 250": 3, "250 to 300": 2, "over 300": 5}, "percent_of_heat_by_branch": {"1": 26, "2": 21, "3": 17, "4": 3, "5": 7, "6": 3, "7 to 96": 23}, "modes_that_carry_the_most_heat": [{"branch": 3, "at": "q = (1/7, 0, 0)", "equivalent_wavevectors": 2, "frequency_cm-1": 36, "speed_km_per_s": 5.0, "lifetime_ps": 37, "percent_of_heat": 6.2}, {"branch": 3, "at": "q = (0, 0, 1/7)", "equivalent_wavevectors": 2, "frequency_cm-1": 34, "speed_km_per_s": 4.0, "lifetime_ps": 37, "percent_of_heat": 4.9}, {"branch": 1, "at": "q = (1/7, 0, 1/7)", "equivalent_wavevectors": 4, "frequency_cm-1": 24, "speed_km_per_s": 2.3, "lifetime_ps": 48, "percent_of_heat": 3.4}, {"branch": 5, "at": "q = (0, 1/3, 0)", "equivalent_wavevectors": 2, "frequency_cm-1": 59, "speed_km_per_s": 5.0, "lifetime_ps": 10, "percent_of_heat": 3.2}, {"branch": 1, "at": "q = (1/7, 1/3, 1/7)", "equivalent_wavevectors": 8, "frequency_cm-1": 39, "speed_km_per_s": 2.4, "lifetime_ps": 16, "percent_of_heat": 2.5}, {"branch": 2, "at": "q = (1/7, 1/3, 0)", "equivalent_wavevectors": 4, "frequency_cm-1": 40, "speed_km_per_s": 2.7, "lifetime_ps": 18, "percent_of_heat": 2.5}, {"branch": 2, "at": "q = (1/7, 0, 1/7)", "equivalent_wavevectors": 4, "frequency_cm-1": 33, "speed_km_per_s": 3.1, "lifetime_ps": 18, "percent_of_heat": 2.4}, {"branch": 1, "at": "q = (1/7, 0, 0)", "equivalent_wavevectors": 2, "frequency_cm-1": 22, "speed_km_per_s": 3.1, "lifetime_ps": 35, "percent_of_heat": 2.3}], "heat_capacity_weighted_anharmonic_linewidth_percent_of_frequency": 2.2, "cubic_forces_at_classical_thermal_displacements_percent_of_harmonic": 15, "four_phonon_percent_of_heat_carrying_phonons_scattering": 11, "tunnelling_percent_of_conductivity": 13}, "structure": {"cell": {"a": 6.825, "b": 10.39, "c": 6.044}, "sites": [["Mg", "4c", 0, 0.0601, 0.25], ["Se", "8d", 0.1329, 0.3456, 0.0304], ["O", "4c", 0, 0.4315, 0.25], ["O", "8d", 0.1576, 0.0679, 0.5477], ["O", "8d", 0.1912, 0.2086, 0.1572]], "relaxed_in": "r²SCAN", "starting_structure": "a calculated one from the Materials Project"}, "ground_state": {"method": "r²SCAN", "program": "dft", "energy_above_hull_meV_per_atom": 0, "magnetic_order": "none"}, "notes_on_the_results": {"notes": ["The conductivity would be 12% higher without four-phonon scattering, and unchanged in the relaxation-time approximation.", "Our own correction for the longest sound waves, which phono3py's mesh samples poorly, gives 15% of the conductivity.", "Tunnelling isn't calculated again for the mean values without four-phonon scattering, with one isotope of each element and in grains, but is held at 0.39 W/(m K).", "By the fitted force constants, the lowest optical mode at Γ is 59 cm⁻¹, moving the atoms mostly along c, with 69% of its kinetic energy on Se and 29% on O (16% on O1); and the lowest mode of the waves that double the cell, at q = (0, 1/2, 0), is 43 cm⁻¹, moving the atoms mostly along c, with 65% of its kinetic energy on Se and 29% on O (11% on O1).", "A separate calculation of its harmonic spectrum, by frozen waves, found no imaginary mode at its own wavevectors."]}, "run_times": {"this_property": ["Drawing of randomly displaced supercells: 3 s on 4 vCPUs (AMD EPYC).", "r²SCAN single point, 50 runs: from 9 s (96 atoms, 2 k-points) to 74 s (160 atoms, 4 k-points) on 16 vCPUs (AMD EPYC), summing to 20 min.", "r²SCAN DFPT permittivity and Born charges with their ground state (32 atoms, 24 k-points, further k-points of its own for the field's response): 32 s on 16 vCPUs (AMD EPYC).", "phono3py and FourPhonon, phonon Boltzmann transport with three-phonon scattering and randomly sampled four-phonon processes, after a fit of force constants to given forces (32 atoms, 147 three-phonon q-points): 5.2 min on 16 vCPUs (AMD EPYC).", "Together these used 6.8 vCPU-hours."]}}